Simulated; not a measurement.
{"formula": "CsTlNpBr6", "space_group": "P-31c", "property": "orbital make-up of the electronic states", "method": {"name": "r²SCAN+U (U = 1 eV on Np), with Löwdin's projections of the states", "program": "dft", "known_error": "We haven't tested it with a U on an f shell, and without a U another choice of orbitals often changes a share by 10 to 60% of itself, and typically moves a centre by 0.1 eV, or by 0.3 for an early metal's d and 0.7 for a metal's p."}, "notes": ["The DFT code projects the states on free atoms' orbitals, made orthogonal by Löwdin's method, and our own script averages over energy, so counts and shares are approximate.", "A shell's centre is the mean energy of the middle 80% of its filled states, over all its element's atoms, and its marks are the means around their 10% and 90% points. Its count includes its share of the bonds, so a formally empty shell has one too.", "Energies are from the valence-band top, and states are counted down to −12 eV, or −17 for Cs 5p, Tl 6s, Tl 6p, Np 6d and Br 4p. A shell may have gaps between its marks, so its centre is a mean and needn't be a level. Weight in a distant band can pull a mark far out, and the centre too.", "The U lowers the filled states of the shell that it acts on and raises the empty ones, so these figures depend on its size.", "In reality the 5f states of Np are much changed by spin–orbit coupling and by correlation, which are left out, so their figures are only a rough guide.", "The shares of the highest filled and the lowest empty state are means over any states that are degenerate with them. Those within 0.3 eV can differ, since a flatter band nearby can outweigh that state.", "The rest of the states lies in shells that aren't named, such as most elements' outer s, or in no orbital, as between the atoms. Most metals' empty p shells aren't projected on, so their neighbours' counts and shares take in part of that weight.", "The empty d shell of Cs isn't projected on, so the other atoms' shares take in part of that weight.", "The d shell of Np is wide enough to take in part of the neighbours' states, so its weight in the filled states can be too high.", "These states are calculated without spin–orbit coupling, which would split Br 4p, Cs 5p and Tl 6p.", "The remaining notes are on the crystal's structure and ground state.", "The ground state's moments on neptunium are the spins alone, without the orbital moments that spin–orbit coupling brings. The real moments on neptunium, and their order, may be quite different, or they may vanish.", "r²SCAN+U can choose the wrong magnetic order, or give one to a crystal that really has none."], "caution": "The crystal's structure or ground state is in some doubt; see the notes after the results.", "structure": {"cell": {"a": 8.544, "c": 11.922}, "sites": [["Cs", "2c", "1/3", "2/3", 0.25], ["Tl", "2b", 0, 0, 0], ["Np", "2d", "2/3", "1/3", 0.25], ["Br", "12i", 0.0764, 0.3927, 0.6159]], "relaxed_in": "r²SCAN+U (U = 1 eV on Np)", "starting_structure": "a calculated one from the Alexandria database"}, "values": {"filled_shells": {"Cs 5p": {"electrons_per_atom": 6.0, "centre_eV": -6.77, "lower_mark_eV": -6.8, "upper_mark_eV": -6.7}, "Tl 6s": {"electrons_per_atom": 2.0, "centre_eV": -3.54, "lower_mark_eV": -4.2, "upper_mark_eV": -0.6}, "Tl 6p": {"electrons_per_atom": 0.7, "centre_eV": null, "lower_mark_eV": null, "upper_mark_eV": -0.9}, "Np 6d": {"electrons_per_atom": 2.2, "centre_eV": null, "lower_mark_eV": null, "upper_mark_eV": -1.4}, "Np 5f": {"electrons_per_atom": 3.8, "centre_eV": -1.1, "lower_mark_eV": -1.7, "upper_mark_eV": -0.3}, "Br 4p": {"electrons_per_atom": 5.4, "centre_eV": -1.31, "lower_mark_eV": -2.4, "upper_mark_eV": -0.4}}, "shares_within_0.3_eV_of_the_valence_band_top_percent": {"Br 4p": 79, "Np 5f": 16, "Tl 6s": 4, "the rest": 1}, "shares_within_0.3_eV_of_the_conduction_band_bottom_percent": {"Np 5f": 83, "Br 4p": 14, "Tl 6p": 1, "the rest": 1}, "shares_of_the_highest_filled_state_percent": {"Br 4p": 80, "Np 5f": 16, "Tl 6s": 3, "Tl 6p": 1}, "shares_of_the_lowest_empty_state_percent": {"Np 5f": 86, "Br 4p": 10, "Tl 6p": 2, "the rest": 2}, "other_spins_edge_below_the_valence_band_top_eV": 0.15, "other_spins_edge_above_the_conduction_band_bottom_eV": 0.84, "top_and_bottom_have_opposite_spins": false}, "ground_state": {"method": "r²SCAN+U", "program": "dft", "energy_above_hull_meV_per_atom": 55, "magnetic_order": "ferromagnetic", "kind_of_order_is_decided_in_this_method": false}, "notes_on_the_results": {"notes": ["Part of Tl 6p lies far down, among the s bands, which pull its lower mark down to −13.5 eV, and can pull its centre too, which comes out at −3.68 eV, so neither is given as a value.", "Part of Np 6d lies far down, among the s bands, which pull its lower mark down to −13.6 eV, and can pull its centre too, which comes out at −3.59 eV, so neither is given as a value.", "The highest energy at which Cs 5p holds most of the states is −6.69 eV, and the next band begins 2.40 eV above that.", "The remaining notes are on the crystal's structure and ground state.", "The magnetic order is undecided, since the lowest states are too close to rank with confidence. The spins lie 7.7 Å or more apart and hardly couple, so they would be paramagnetic at all but the lowest temperatures.", "The gap depends on the order: in r²SCAN+U and on the same k-points, another state, with opposed spins and no net moment, has a gap that is 0.05 eV wider.", "The electrons with a U may settle in several states, and this is the lowest that a search found in this cell."]}, "run_times": {"this_property": ["r²SCAN+U single point with density of states (18 atoms, 48 k-points, 320-point k-mesh for the density of states, spin-polarised): 85 s on 16 vCPUs (Intel Xeon)."]}}